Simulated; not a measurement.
{"formula": "InGaSb2", "space_group": "R3m", "property": "vacancy", "of": {"defect": "Sb vacancy", "site": ["Sb", "3a", 0, 0, 0.6195], "charge": 0}, "method": {"name": "r²SCAN+rVV10 supercell, relaxed in a fixed cell", "program": "dft", "known_error": "In 25 pure metals the vacancy's energy was 0.3 eV from the measured one on average and up to 1.1 eV off; no alloy or metallic compound was checked, and of magnetic compounds only two oxides, whose O vacancies were 0.3 and 0.9 eV too high."}, "notes": ["It is in a supercell of 48 atoms that repeats every 11.8 Å.", "Its cell was run without spin, so no moment was looked for.", "In the compound the chemical potential of Sb is at most its element's, and wherever it is lower, the vacancy costs less by as much.", "An element's sites are numbered in the order in which the structure lists them.", "The values leave out spin–orbit coupling."], "caution": "The crystal's structure or ground state is in some doubt; see the notes after the results.", "structure": {"cell": {"a": 4.463, "c": 21.955}, "sites": [["In", "3a", 0, 0, 0], ["Ga", "3a", 0, 0, 0.4992], ["Sb", "3a", 0, 0, 0.1284], ["Sb", "3a", 0, 0, 0.6195]], "relaxed_in": "r²SCAN+rVV10", "starting_structure": "a calculated one from the Alexandria database"}, "values": {"formation_energy_with_its_atom_put_in_its_element_eV": 2.08, "the_same_with_no_atom_moved_eV": 3.22, "element_as": "rhombohedral Sb (space group R-3m)", "change_of_net_moment_muB": null}, "ground_state": {"method": "r²SCAN+rVV10", "program": "dft", "energy_above_hull_meV_per_atom": 24, "magnetic_order": "none"}, "notes_on_the_results": {"notes": ["Of the sites that DFT relaxed, the cheapest is Sb2. The energy with no atom moved is rough, since it adds the gain by relaxing as found on the relaxation's coarser k-points.", "Relaxing moves the nearest atoms: 1 Ga by 0.45 Å outwards; 3 In by 0.45 to 0.89 Å inwards. The distances that shorten by 0.4 Å or more, to under 3.6 Å, are 2 In–In from 4.46 to 3.13 Å.", "The final run's finer k-points raised the vacancy's energy by 0.10 eV, which is included. A learned potential (PET-OMat) gave DFT its first guesses. It also pushed the atoms around this vacancy to look for other minima, and the lowest that it reached in that way led DFT to the same energy as another starting structure. From the undistorted crystal, DFT reached the same energy. Also relaxed: Sb1 from its first guess, 0.69 eV higher (its largest move is In's 2.95 Å and its shortest new contact is Ga–In at 2.67 Å); Sb1 from the undistorted crystal, 0.84 eV higher (its largest move is In's 1.39 Å and its shortest new contact is Ga–In at 3.05 Å). That comparison is only on the relaxation's coarser k-points.", "The remaining notes are on the crystal's structure and ground state.", "Another structure of this formula, one from Alexandria in space group I-42d, lies 18 meV per atom below the crystal.", "The ground state's bands, in r²SCAN+rVV10, touch or overlap only slightly, and that functional can close a real gap."]}, "run_times": {"this_property": ["The learned potential PET-OMat, relaxations of a supercell with a vacancy (47 atoms, 2 defect positions): 49 s on 16 vCPUs (AMD EPYC).", "r²SCAN+rVV10 relaxation in a fixed cell, 6 runs (12 k-points): from 36 s (47 atoms, 5 steps) to 91 s (47 atoms, 10 steps) on 16 vCPUs (AMD EPYC), summing to 6.2 min.", "r²SCAN+rVV10 single point, 2 runs (4 atoms): 9 s (144 k-points) and 37 s (1,200 k-points) on 4 vCPUs (AMD EPYC).", "r²SCAN+rVV10 single point, 3 runs (47 atoms): from 23 s (12 k-points) to 2.3 min (100 k-points) on 16 vCPUs (AMD EPYC), summing to 3.2 min.", "Together these used 2.8 vCPU-hours.", "Its runs, timed or not, include those on the perfect crystal, but not any shared ones behind its element's energy."]}}